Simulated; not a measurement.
{"formula": "Sc3IrO", "space_group": "Cmcm", "property": "electric field gradients and quadrupole couplings", "method": {"name": "r²SCAN", "program": "dft", "known_error": "These runs use's own PAW data, which differ from the ground state's."}, "notes": ["The gradients are for atoms at rest. Vzz is the tensor's principal value of largest size. A coupling is the size of eQVzz/h, for the isotope's tabulated quadrupole moment Q (Stone, IAEA, INDC(NDS)-0833, 2021). A site's number counts its element's sites in the structure's order.", "Spin–orbit coupling is left out, which can move the gradients at and beside Ir. In our tests it moved some heavy elements' by next to nothing, and Bi's in Bi₂Se₃ by over half."], "caution": "Some of these results are doubtful; see the notes after them.", "values": {"sites": {"Sc1": {"Vzz_1e21_V_per_m2": -2.18, "asymmetry": 0.86, "isotope": "45Sc", "quadrupole_coupling_size_MHz": 11.6, "highest_NQR_line_MHz": 2.29}, "Sc2": {"Vzz_1e21_V_per_m2": -1.62, "asymmetry": 0.57, "isotope": "45Sc", "quadrupole_coupling_size_MHz": 8.61, "highest_NQR_line_MHz": 1.78}, "Ir": {"Vzz_1e21_V_per_m2": 19.9, "asymmetry": 0.59, "Vzz_axis": "along a", "isotope": "191Ir", "quadrupole_coupling_size_MHz": 392, "highest_NQR_line_MHz": 207}, "O": {"Vzz_1e21_V_per_m2": 1.73, "asymmetry": 0.21, "isotope": "17O", "quadrupole_coupling_size_MHz": 1.07, "highest_NQR_line_MHz": 0.318}}}, "structure": {"cell": {"a": 3.294, "b": 11.535, "c": 8.476}, "sites": [["Sc", "4c", 0, 0.0531, 0.25], ["Sc", "8f", 0, 0.3665, 0.0598], ["Ir", "4c", 0, 0.74, 0.25], ["O", "4a", 0, 0, 0]], "relaxed_in": "r²SCAN", "starting_structure": "a calculated one from the Alexandria database"}, "ground_state": {"method": "r²SCAN", "program": "dft", "energy_above_hull_meV_per_atom": 40, "magnetic_order": "none"}, "notes_on_the_results": {"notes": ["By Löwdin's projections in the DFT code, Ir's d orbitals hold 8.11 electrons, and dxy + dx²−y² − (dxz + dyz)/2 − dz² is +0.04, with z along the axis of Vzz. These counts move charge from anions to cations, so they compare only between sites with like neighbours, and to about 0.03 electron. A positive imbalance makes Vzz more positive, but uneven p orbitals, which aren't counted, often outweigh it.", "The gradient at Ir is less sure than the known error says.", "At Sc1, Sc2 and O, a coarser mesh of k-points may change the gradient by up to a quarter, or by 0.04 × 10²¹ V/m² where it is small.", "Where the asymmetry is near 1, Vzz's sign and axis say little.", "The remaining notes are on the crystal's structure and ground state.", "Another structure of this formula, one built by analogy with a form of Sc₃AuO, in space group R-3c, lies 21 meV per atom below the crystal."]}, "run_times": {"this_property": ["r²SCAN single point with electric field gradients (10 atoms, 2,430 k-points): 3.4 min on 4 vCPUs (Intel Xeon).", "r²SCAN single point with electric field gradients on a coarser k-mesh as a check (10 atoms, 1,176 k-points): 81 s on 4 vCPUs (Intel Xeon).", "r²SCAN single point (10 atoms, 600 k-points): 35 s on 4 vCPUs (AMD EPYC).", "Together these used 21 vCPU-minutes."]}}